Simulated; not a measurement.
{"formula": "Rb2LaCeO4", "space_group": "P2/m", "property": "orbital make-up of the electronic states", "method": {"name": "r²SCAN+U (U = 1 eV on Ce), with Löwdin's projections of the states", "program": "dft", "known_error": "We haven't tested it with a U on an f shell, and without a U another choice of orbitals often changes a share by 10 to 60% of itself, and typically moves a centre by 0.1 eV, or by 0.3 for an early metal's d and 0.7 for a metal's p."}, "notes": ["The DFT code projects the states on free atoms' orbitals, made orthogonal by Löwdin's method, and our own script averages over energy, so counts and shares are approximate.", "A shell's centre is the mean energy of the middle 80% of its filled states, over all its element's atoms, and its marks are the means around their 10% and 90% points. Its count includes its share of the bonds, so a formally empty shell has one too.", "What a shell has below the lowest energy that is counted, as in the 2s bands of N, O and F, is left out, so its count can be short.", "Energies are from the valence-band top, and states are counted down to −12 eV, or −17 for Rb 4p. A shell may have gaps between its marks, so its centre is a mean and needn't be a level. Weight in a distant band can pull a mark far out, and the centre too.", "The U lowers the filled states of the shell that it acts on and raises the empty ones, so these figures depend on its size.", "The shares of the highest filled and the lowest empty state are means over any states that are degenerate with them. Those within 0.3 eV can differ, since a flatter band nearby can outweigh that state.", "The rest of the states lies in shells that aren't named, such as most elements' outer s, or in no orbital, as between the atoms. Most metals' empty p shells aren't projected on, so their neighbours' counts and shares take in part of that weight.", "The d shells of La and Ce are wide enough to take in part of the neighbours' states, so their weight in the filled states can be too high.", "The f shell of La is empty in the free atom, so its count is mixed in from other states, and its weight in the filled states depends much on the projection.", "These states are calculated without spin–orbit coupling, which would split Ce 4f and Rb 4p.", "The remaining notes are on the crystal's structure and ground state.", "In our tests on UO₂, CeO₂ and CeF₃, the gap in r²SCAN+U was about 1 to 3 eV too narrow (against the measured gaps in Chen and Kaltsoyannis, J. Phys. Chem. C 126, 11426, 2022; Lukens et al., Chemical Science, 2023; and Itoh et al., Journal of Luminescence, 2009).", "r²SCAN+U can choose the wrong magnetic order, or give one to a crystal that really has none."], "caution": "The crystal's structure or ground state is in some doubt; see the notes after the results.", "values": {"filled_shells": {"Rb 4p": {"electrons_per_atom": 5.9, "centre_eV": -12.86, "lower_mark_eV": -13.4, "upper_mark_eV": -12.6}, "La 5d": {"electrons_per_atom": 1.2, "centre_eV": -4.17, "lower_mark_eV": -4.7, "upper_mark_eV": -3.3}, "La 4f": {"electrons_per_atom": 0.2, "centre_eV": -3.35, "lower_mark_eV": -4.2, "upper_mark_eV": -3.0}, "Ce 5d": {"electrons_per_atom": 1.2, "centre_eV": -4.18, "lower_mark_eV": -4.7, "upper_mark_eV": -3.3}, "Ce 4f": {"electrons_per_atom": 1.2, "centre_eV": -0.41, "lower_mark_eV": -3.3, "upper_mark_eV": 0.0}, "O 2p": {"electrons_per_atom": 4.9, "centre_eV": -3.71, "lower_mark_eV": -4.5, "upper_mark_eV": -3.0}}, "shares_within_0.3_eV_of_the_valence_band_top_percent": {"Ce 4f": 98, "the rest": 1}, "shares_within_0.3_eV_of_the_conduction_band_bottom_percent": {"La 5d": 31, "Ce 5d": 25, "O 2p": 5, "Ce 4f": 1, "La 4f": 1, "the rest": 37}, "shares_of_the_highest_filled_state_percent": {"Ce 4f": 99}, "shares_of_the_lowest_empty_state_percent": {"La 5d": 45, "Ce 5d": 12, "O 2p": 4, "the rest": 39}}, "structure": {"cell": {"a": 6.426, "b": 3.711, "c": 6.875, "beta": 108.18}, "sites": [["Rb", "1a", 0, 0, 0], ["Rb", "1e", 0.5, 0.5, 0], ["La", "1f", 0, 0.5, 0.5], ["Ce", "1g", 0.5, 0, 0.5], ["O", "2m", 0.2305, 0, 0.6818], ["O", "2n", 0.2754, 0.5, 0.3181]], "relaxed_in": "r²SCAN+U (U = 1 eV on Ce)", "starting_structure": "a calculated one from the Alexandria database"}, "ground_state": {"method": "r²SCAN+U", "program": "dft", "energy_above_hull_meV_per_atom": 0, "magnetic_order": "antiferromagnetic"}, "notes_on_the_results": {"notes": ["The highest energy at which Rb 4p holds most of the states is −12.45 eV, and the next band begins 7.45 eV above that.", "The remaining notes are on the crystal's structure and ground state.", "The electrons with a U may settle in several states, and this is the lowest that a search found in this cell."]}, "run_times": {"this_property": ["r²SCAN+U single point with density of states (16 atoms, 4×4×4 k-mesh, 648-point k-mesh for the density of states, spin-polarised): 2.2 min on 16 vCPUs (Intel Xeon)."]}}